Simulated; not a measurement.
{"formula": "Ca2Bi2O2Se3", "space_group": "C2/m", "property": "electronic permittivity and Born charges", "method": {"name": "HSE06 perturbation theory, with the ions held, on the structure from r²SCAN", "program": "dft", "known_error": "In our tests of HSE06 on 19 crystals without moments, the electronic permittivity was typically 2% from the measured one, and at worst 35% too low."}, "notes": ["The indices and the reflectance, at normal incidence, hold well below the gap and above the vibrations, and the polarisability is by Clausius and Mossotti's relation. A single permittivity is a mean over directions, and the single index and the reflectance follow from the mean electronic permittivity. The principal indices are listed lowest first, and the birefringence is their spread.", "Tensors have x along a and y in the plane of a and b, and a Born tensor is that of the atom at its site's listed position, with a row for each direction of the field. An element's sites are numbered in the structure's order.", "The structure's stability wasn't tested in HSE06.", "The values leave out spin–orbit coupling.", "The remaining notes are on the crystal's structure and ground state.", "Without spin–orbit coupling, the gap in r²SCAN of a compound of Pb, Bi or Po can be far wider than the real one, as it is in PbTe and Bi₂Te₃.", "With spin–orbit coupling a gap in r²SCAN is usually too narrow, so it needn't be nearer the real one than the gap without."], "caution": "Some of these results are doubtful; see the notes after them.", "values": {"electronic_permittivity": 9.16, "refractive_index": 3.03, "principal_refractive_indices": [2.282, 3.258, 3.415], "birefringence": 1.133, "reflectance_below_the_gap": 0.253, "electronic_polarisability_Å3_per_formula_unit": 36.3, "electronic_permittivity_tensor": [[8.43, 0, 2.65], [0, 11.7, 0], [2.65, 0, 7.39]], "born_charges_e": [{"site": "Ca", "mean": 2.98, "tensor": [[2.62, 0, 0.65], [0, 2.84, 0], [0.11, 0, 3.48]]}, {"site": "Bi", "mean": 4.78, "tensor": [[4.39, 0, 0.69], [0, 6.72, 0], [0.96, 0, 3.24]]}, {"site": "O", "mean": -2.61, "tensor": [[-2.33, 0, 0.45], [0, -2.25, 0], [0.75, 0, -3.25]]}, {"site": "Se1", "mean": -3.62, "tensor": [[-3.78, 0, -1.29], [0, -4.85, 0], [-1.97, 0, -2.24]]}, {"site": "Se2", "mean": -3.34, "tensor": [[-2.79, 0, -1.15], [0, -4.89, 0], [-0.83, 0, -2.35]]}]}, "structure": {"cell": {"a": 13.262, "b": 4.004, "c": 9.269, "beta": 122.46}, "sites": [["Ca", "4i", 0.1184, 0, 0.4036], ["Bi", "4i", 0.3062, 0, 0.8638], ["O", "4i", 0.3125, 0, 0.641], ["Se", "2a", 0, 0, 0], ["Se", "4i", 0.3776, 0, 0.2923]], "relaxed_in": "r²SCAN", "starting_structure": "a calculated one, made by putting other elements into a structure from the Materials Project or the Crystallography Open Database and relaxing it with the learned potential PET-OMat"}, "ground_state": {"method": "r²SCAN", "program": "dft", "energy_above_hull_meV_per_atom": 17, "magnetic_order": "none"}, "notes_on_the_results": {"notes": ["The DFT code puts the error of ε∞ from its k-points at 0.24, or 2.6% of its mean, which is within the 5% that we allow.", "Where the gap without exact exchange is narrow or closed, as it is here, HSE06's electronic permittivity can be far off. In our test on PbS, as HSE06 relaxed it, it was 24% too low."]}, "run_times": {"this_property": ["HSE06 single point (9 atoms, 48 k-points): 29 s on 16 vCPUs (Intel Xeon).", "HSE06 DFPT permittivity and Born charges with their ground state (9 atoms, 48 k-points, 576-point k-mesh for the field's response in a reduced basis, 12-point k-mesh for the exact exchange in that response): 71 min on 32 vCPUs (Intel Xeon).", "Together these used 38 vCPU-hours."]}}